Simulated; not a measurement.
{"formula": "BaSr2LaPd", "space_group": "P4/mmm", "property": "relaxed structure and formation energy", "method": {"name": "r²SCAN", "program": "dft", "known_error": "On alloys and other crystals with few anions or none in our tests, it missed measured formation enthalpies by 0.05 eV per atom and volumes by 1.5% on average. Its competing phases and elements may have used any of our builds. Put on one zero, their energies agreed within 0.13 meV per atom in nine of ten, but about one magnetic run in fifty ended in another state."}, "notes": ["A learned potential took the relaxation's first steps, and DFT finished it. No distortion of lower symmetry was looked for, except any that an order of spins or orbitals brings, so the crystal may be unstable against one.", "The hull is built from a list of measured and predicted phases of these elements, in the same method. Most of those were relaxed by a learned potential and then loosely by DFT, which in a few left the potential's cell as it was.", "In our tests the cohesive energies of 22 transition metals missed by 0.4 eV per atom on average, and a compound carries its elements' errors in proportion.", "The states at the Fermi level are averaged over about 0.1 eV.", "Our list of phases has no other structure of this formula, so none was compared."], "structure": {"cell": {"a": 6.266, "c": 5.681}, "sites": [["Ba", "1a", 0, 0, 0], ["Sr", "2e", 0, 0.5, 0.5], ["La", "1c", 0.5, 0.5, 0], ["Pd", "1d", 0.5, 0.5, 0.5]], "relaxed_in": "r²SCAN", "before_relaxation": {"source": "a calculated one from the Alexandria database", "space_group": "P4/mmm", "cell": {"a": 6.24, "c": 5.723}, "sites": [["Ba", "1a", 0, 0, 0], ["Sr", "2e", 0, 0.5, 0.5], ["La", "1c", 0.5, 0.5, 0], ["Pd", "1d", 0.5, 0.5, 0.5]]}}, "values": {"formation_energy_eV_per_atom": -0.25, "energy_above_hull_meV_per_atom": 94, "cohesive_energy_eV_per_atom": 2.98, "band_gap_eV": 0.0, "states_at_fermi_level_per_eV_per_atom": 0.81, "unenhanced_sommerfeld_coefficient_mJ_per_K2_per_mol_of_atoms": 1.91, "density_g_per_cm3": 4.15, "volume_Å3_per_atom": 44.62, "magnetic_order": "none", "dimensions_of_bonding": 3, "is_polar": false, "nearest_neighbours_Å": {"La–Pd": 2.84, "Sr–Pd": 3.13, "Ba–Sr": 4.23}, "neighbours": {"Ba": "8 Sr at 4.23 Å and 4 La at 4.43 Å [cuboctahedron]", "Sr": "2 Pd at 3.13 Å (180° apart), 4 Ba at 4.23 Å and 4 La at 4.23 Å", "La": "2 Pd at 2.84 Å (180° apart), 8 Sr at 4.23 Å and 4 Ba at 4.43 Å", "Pd": "2 La at 2.84 Å (180° apart) and 4 Sr at 3.13 Å"}, "lowest_mixture_of_other_formulas": [{"formula": "LaPd", "space_group": "Cmcm", "share_of_atoms": 0.4, "formation_energy_eV_per_atom": -0.844, "structure_is_from": "the Materials Project"}, {"formula": "BaSr17", "space_group": "C2/m", "share_of_atoms": 0.395, "formation_energy_eV_per_atom": -0.006, "structure_is_by_analogy": true}, {"formula": "Ba13Sr2", "space_group": "P-1", "share_of_atoms": 0.205, "formation_energy_eV_per_atom": -0.022, "structure_is_from": "Alexandria"}], "energy_above_that_mixture_meV_per_atom": 94}, "notes_on_the_results": {"notes": ["The formation energy is relative to bcc Ba, fcc Sr (ferromagnetic in r²SCAN, unlike the real metal; the moments lower that metal by about 8 meV per Sr atom), double hcp La and fcc Pd (ferromagnetic in r²SCAN, unlike the real metal; the moments lower that metal by about 10 meV per Pd atom).", "No lower state came from starting with parallel or opposed spins."]}, "run_times": {"relaxation_and_ground_state": ["The learned potential PET-MAD, first guess at the structure, which DFT may not use (5 atoms): 12 s on 4 vCPUs (AMD EPYC).", "r²SCAN single point, 10 runs: from 6 s (5 atoms, 150 k-points, light settings) to 20 s (10 atoms, 75 k-points, spin-polarised, light settings) on 4 vCPUs (AMD EPYC), summing to 1.9 min.", "r²SCAN relaxation (5 atoms, 180 k-points, 6 steps): 20 s on 4 vCPUs (AMD EPYC).", "r²SCAN relaxation (5 atoms, 384 k-points, 5 steps): 12 s on 16 vCPUs (AMD EPYC).", "r²SCAN single point with band energies (5 atoms, 200 k-points, bands at 123 k-points): 13 s on 4 vCPUs (AMD EPYC).", "Together these used 14 vCPU-minutes."]}}